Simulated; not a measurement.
{"formula": "Rb2Pu2TiSe6", "space_group": "C2/m", "property": "band gap", "method": {"name": "HSE06, without phonons or spin–orbit coupling", "program": "dft", "known_error": "We have no test on such magnets, and in our tests on four magnetic dioxides of actinides HSE06 missed the measured gap by 0.3 eV on average."}, "notes": ["The least direct gap is taken within one spin.", "HSE06 with spin–orbit coupling isn't set up here for magnets.", "Spin–orbit coupling, which is left out, splits a partly filled f shell, and may change this gap markedly.", "Coordinates of k are in the reciprocal axes of the conventional cell.", "The remaining notes are on the crystal's structure and ground state.", "A partly filled 5f shell has several states in r²SCAN, and a calculation can end in one that is up to 0.1 eV per atom above the lowest, with another gap and another ranking of the magnetic orders.", "r²SCAN puts the filled 5f levels of plutonium too high and the empty ones too low, so the real gap may be much wider than r²SCAN's.", "r²SCAN+rVV10 can choose the wrong magnetic order, or give one to a crystal that really has none."], "caution": "The crystal's structure or ground state is in some doubt; see the notes after the results.", "values": {"band_gap_eV": 0.95, "gap_type": "indirect", "valence_top_at": "Γ", "conduction_bottom_at": "zone-boundary point k = (0, 1, 0)", "least_direct_gap_eV": 1.25, "least_direct_gap_at": "Γ", "band_gap_with_spin_orbit_eV": null}, "structure": {"cell": {"a": 7.137, "b": 12.117, "c": 8.355, "beta": 107.29}, "sites": [["Rb", "4g", 0, 0.1742, 0], ["Pu", "4h", 0, 0.3328, 0.5], ["Ti", "2c", 0, 0, 0.5], ["Se", "4i", 0.2346, 0, 0.3123], ["Se", "8j", 0.22, 0.1508, 0.6905]], "relaxed_in": "r²SCAN+rVV10", "starting_structure": "a calculated one from the Alexandria database"}, "ground_state": {"method": "r²SCAN+rVV10", "program": "dft", "energy_above_hull_meV_per_atom": 48, "band_gap_eV": 0.06, "band_gap_with_spin_orbit_eV": 0.0, "magnetic_order": "ferromagnetic", "kind_of_order_is_decided_in_this_method": false}, "notes_on_the_results": {"notes": ["Both edges belong to the majority spin.", "The remaining notes are on the crystal's structure and ground state.", "The ground state's moments on plutonium are the spins alone, without the orbital moments that spin–orbit coupling brings. The real moments on plutonium, and their order, may be quite different, or they may vanish.", "The magnetic order is undecided, since an order that lay near or below parallel spins in rougher runs has no final run on this structure.", "The gap depends on the magnetic order: on the k-points of the final runs in r²SCAN+rVV10, an order with opposed spins at +5.9 meV per Pu has a gap of about 0.5 eV, where the given order has none.", "A distortion to a lower symmetry strains the crystal by up to 0.4%, which is averaged out in the structure that is given."]}, "run_times": {"this_property": ["HSE06 single point with band energies, 2 runs (11 atoms, 3×3×3 k-mesh, bands at 7 k-points, spin-polarised): 39 to 63 min each on 16 vCPUs (Intel Xeon).", "PBEsol+U single point, 2 runs (11 atoms, 8 k-points, spin-polarised): 10 s to 4.3 min each on 4 vCPUs.", "PBEsol+U search for the lowest filling of the orbitals (11 atoms, 8 k-points, spin-polarised, light settings): 4.5 min on 4 vCPUs (Intel Xeon).", "Together these used 28 vCPU-hours."]}}